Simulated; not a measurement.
{"material": "Sn(100) on Sc₂O₃(110) (bixbyite structure)", "family": "metal films on oxides and halides", "design": {"metal": "Sn(100)", "substrate": "Sc2O3(110)"}, "interface": "Sn(100) on Sc₂O₃(110) (bixbyite structure)", "metal_structure": "β-tin", "model": "A clean film on a clean face, at 0 K. It is strained to a common cell with at least six of its atoms to a layer, and never to a smaller one or a multiple of that, even where the two lattices match, so it usually meets the face at many different sites. The work of adhesion is the work to part them, or twice the metal's surface energy if that is less. The contact angle follows from it by the Young–Dupré equation.", "method": "r²SCAN+rVV10 with PAW at 450 eV, in the DFT code. The learned potential PET-MAD searched for the face's reconstruction and the film's placing, and DFT relaxed the lowest that it found, with the ceramic's lower half held and the film's outer layers rigid. There is no dipole correction. Each material's crystal and surface energy, and an insulator's band edges, were calculated once beforehand, and aren't among this design's timed runs.", "check_against_measurements": {"summary": "The work of adhesion was compared with published wetting, mostly read at second hand (Harding 1970, Ogino 1973, Li 1992, Gladkikh 2015, and others). Nearly all is of liquid drops, whose works were divided by 0.78, the median ratio of the liquids' measured tensions to the calculated surface energies. On 46 pairs, changes were 0.73 J/m² off, against 0.84 for predicting none, but changes of substrate alone were no better than predicting none, and Fe, Co and Ni on silica came out about 1 J/m² too low. So the least change is supported only for a change of metal. A single contact angle, fitted to all pairs, does better, at 0.60. Pairs that reacted in the laboratory were left out, though some are allowed here, such as Ti on MgO. The angle was not scored, and the height and the barrier are unchecked. Three pairs that were found later, on Y₂O₃ and BaTiO₃, were missed by 0.4 to 0.6 J/m², and leave those figures nearly as they are. Only 16 of the listed crystals were compared, so the rest are unchecked, as are films of Sb, Bi and compounds.", "properties": {"work of adhesion": {"bar": "missed, with an error in a change of 0.73 J/m² where at most 0.45 was allowed, and 73% of signs right where 80% were needed", "least_change_taken_as_resolved": "0.8 J/m²"}}, "failed": {"a work of adhesion's change between two substrates": "an error in a change of 0.68 J/m², against a bar of 0.45 and 0.60 for predicting no change"}}, "known_limit": "The work to part is the strained film's, while the metal's surface energy is the unstrained one. The contact angle, the cap on the work of adhesion and any interface energy therefore mix the two, and may be biased where the strain changes the film's area by over 5%, as it does in this cell. The size of that bias wasn't calculated.", "warnings": ["To fit the cell, the film is strained by over 7% in one direction, far more than a thick film would hold. The work to part is that strained film's, while the metal's surface energy, which sets the contact angle and caps the work of adhesion, is the unstrained one."], "caution": "Some of these results are doubtful; see the notes after them.", "work_of_adhesion_J_per_m2": 0.68, "work_to_part_J_per_m2": 0.68, "work_to_part_before_sides_relax_J_per_m2": 1.13, "work_to_part_by_PET_MAD_J_per_m2": 0.41, "contact_angle_degrees": 81, "metal_surface_energy_J_per_m2": 0.59, "ceramic_surface_energy_mean_of_both_faces_J_per_m2": 1.65, "first_layer_above_highest_ceramic_atom_angstrom": 2.31, "first_layer_to_nearest_ceramic_atom": {"Sn–Sc": {"least_angstrom": 3.06, "mean_angstrom": 3.3}, "Sn–O": {"least_angstrom": 2.16, "mean_angstrom": 3.03}}, "area_angstrom2": 136.2, "film_principal_strains": [0.0991, -0.0438], "angle_as_laid_between_film_shortest_in_plane_bond_and_face_shortest_repeat_degrees": 32.2, "k_mesh": [3, 2, 1], "electron_barrier_with_HSE06_edges_eV": 2.0, "ceramic_HSE06_gap_on_its_mesh_eV": 5.7, "barrier_range_over_the_middle_atoms_eV": 0.3, "barrier_definition": "The bulk's HSE06 conduction edge, lined up on the electrostatic potential at the slab's middle atoms, less the slab's r²SCAN+rVV10 Fermi level. The range is the span of those atoms' line-ups. That span is between single sites of a thin, relaxed slab, and isn't the mean's error. In 101 test designs the innermost atoms alone moved the mean by at most about 0.25 eV.", "bulk_HSE06_and_r2SCAN_edges_seconds_on_16_CPUs": 738, "structure_relaxed_by_PET_MAD": {"cell_angstrom": [[8.498, 0.0, 0.0], [2.833, 16.025, 0.0], [0.0, 0.0, 34.938]], "elements": ["Sc", "Sc", "O", "O", "O", "O", "O", "O", "Sc", "Sc", "Sc", "Sc", "O", "O", "O", "O", "O", "O", "Sc", "Sc", "O", "O", "Sc", "Sc", "O", "O", "O", "O", "Sc", "Sc", "Sc", "Sc", "O", "O", "O", "O", "Sc", "Sc", "O", "O", "Sc", "Sc", "O", "O", "O", "O", "O", "O", "Sc", "Sc", "Sc", "Sc", "O", "O", "O", "O", "O", "O", "Sc", "Sc", "O", "O", "Sc", "Sc", "O", "O", "O", "O", "Sc", "Sc", "Sc", "Sc", "O", "O", "O", "O", "Sc", "Sc", "O", "O", "Sc", "Sc", "O", "O", "O", "O", "O", "O", "Sc", "Sc", "Sc", "Sc", "O", "O", "O", "O", "O", "O", "Sc", "Sc", "O", "O", "Sc", "Sc", "O", "O", "O", "O", "Sc", "Sc", "Sc", "Sc", "O", "O", "O", "O", "Sc", "Sc", "O", "O", "Sc", "Sc", "O", "O", "O", "O", "O", "O", "Sc", "Sc", "Sc", "Sc", "O", "O", "O", "O", "O", "O", "Sc", "Sc", "O", "O", "Sc", "Sc", "O", "O", "O", "O", "Sc", "Sc", "Sc", "Sc", "O", "O", "O", "O", "Sc", "Sc", "O", "O", "Sn", "Sn", "Sn", "Sn", "Sn", "Sn", "Sn", "Sn", "Sn", "Sn", "Sn", "Sn", "Sn", "Sn", "Sn", "Sn", "Sn", "Sn", "Sn", "Sn", "Sn", "Sn", "Sn", "Sn", "Sn", "Sn", "Sn", "Sn", "Sn", "Sn", "Sn", "Sn", "Sn", "Sn", "Sn", "Sn", "Sn", "Sn", "Sn", "Sn", "Sn", "Sn", "Sn", "Sn", "Sn", "Sn", "Sn", "Sn", "Sn", "Sn", "Sn", "Sn", "Sn", "Sn", "Sn", "Sn"], "positions_angstrom": [[1.056, 5.086, 5.617], [6.721, 13.098, 5.617], [5.356, 1.201, 5.5], [2.523, 9.213, 5.5], [4.778, 6.732, 5.508], [10.444, 14.744, 5.508], [8.932, 7.026, 5.58], [6.099, 15.039, 5.58], [4.031, 2.662, 5.794], [9.697, 10.674, 5.794], [6.845, 6.725, 5.796], [4.013, 14.737, 5.796], [0.856, 0.672, 5.874], [6.522, 8.684, 5.874], [7.66, 4.728, 5.83], [4.827, 12.741, 5.83], [2.112, 3.327, 5.669], [7.778, 11.339, 5.669], [7.277, 0.722, 5.96], [4.444, 8.734, 5.96], [4.845, 3.979, 7.0], [10.511, 11.991, 7.0], [1.596, 7.855, 7.01], [7.261, 15.867, 7.01], [2.138, 5.746, 7.156], [7.804, 13.758, 7.156], [7.808, 2.316, 7.304], [4.976, 10.328, 7.304], [4.238, 5.977, 7.326], [9.903, 13.99, 7.326], [1.361, 2.012, 7.245], [7.027, 10.024, 7.245], [3.474, 1.665, 7.42], [9.14, 9.677, 7.42], [6.303, 6.198, 7.683], [3.47, 14.211, 7.683], [6.873, 4.112, 7.621], [4.04, 12.124, 7.621], [3.655, 7.965, 7.674], [9.321, 15.977, 7.674], [4.021, 3.147, 8.888], [9.687, 11.16, 8.888], [0.818, 0.73, 8.933], [6.483, 8.743, 8.933], [9.319, 7.304, 8.915], [6.487, 15.316, 8.915], [1.894, 3.238, 8.996], [7.559, 11.25, 8.996], [1.614, 5.288, 9.134], [7.28, 13.3, 9.134], [7.296, 1.279, 9.107], [4.464, 9.291, 9.107], [8.089, 4.862, 9.195], [5.256, 12.874, 9.195], [3.776, 5.174, 9.267], [9.442, 13.186, 9.267], [6.062, 3.002, 9.269], [3.229, 11.015, 9.269], [7.292, 6.878, 9.362], [4.459, 14.89, 9.362], [6.336, 0.096, 10.507], [3.503, 8.108, 10.507], [1.61, 1.864, 10.559], [7.275, 9.876, 10.559], [3.761, 2.042, 10.587], [9.427, 10.054, 10.587], [6.078, 5.863, 10.77], [3.245, 13.876, 10.77], [7.081, 16.023, 10.808], [9.914, 8.01, 10.808], [7.076, 4.009, 10.836], [4.243, 12.021, 10.836], [8.086, 2.149, 10.91], [5.254, 10.161, 10.91], [1.897, 5.97, 11.083], [7.562, 13.982, 11.083], [4.046, 6.153, 11.085], [9.712, 14.165, 11.085], [7.829, 7.912, 11.157], [4.996, 15.924, 11.157], [6.885, 1.148, 12.313], [4.052, 9.16, 12.307], [8.085, 4.988, 12.434], [5.25, 13.007, 12.433], [1.897, 2.809, 12.438], [7.562, 10.83, 12.426], [6.08, 3.133, 12.501], [3.244, 11.148, 12.495], [6.884, 6.722, 12.554], [4.048, 14.74, 12.556], [4.046, 2.716, 12.57], [9.711, 10.734, 12.562], [3.759, 4.774, 12.68], [9.423, 12.791, 12.685], [4.845, 0.723, 12.737], [2.016, 8.735, 12.732], [4.846, 7.286, 12.749], [10.509, 15.302, 12.749], [1.616, 4.867, 12.83], [7.28, 12.885, 12.829], [4.87, 16.021, 14.013], [7.71, 8.001, 14.005], [7.282, 3.859, 14.06], [4.446, 11.877, 14.052], [7.822, 1.775, 14.092], [4.992, 9.794, 14.069], [2.168, 6.327, 14.282], [7.823, 14.346, 14.284], [1.421, 2.009, 14.301], [7.085, 10.022, 14.282], [4.248, 6.007, 14.289], [9.904, 14.029, 14.292], [6.323, 5.666, 14.376], [3.483, 13.686, 14.374], [3.519, 2.244, 14.593], [9.178, 10.253, 14.569], [4.049, 0.151, 14.527], [9.719, 8.156, 14.517], [0.827, 4.018, 14.668], [6.491, 12.026, 14.662], [6.87, 7.125, 15.786], [4.018, 15.132, 15.796], [3.658, 4.754, 15.992], [9.306, 12.769, 15.978], [6.496, 3.262, 15.938], [3.646, 11.274, 15.911], [4.734, 7.242, 15.935], [10.387, 15.259, 15.951], [7.282, 1.269, 16.074], [4.443, 9.276, 16.038], [1.632, 5.267, 16.114], [7.281, 13.281, 16.115], [5.233, 0.864, 16.203], [2.399, 8.879, 16.172], [0.916, 1.186, 16.216], [6.575, 9.195, 16.185], [8.932, 7.0, 16.26], [6.078, 15.014, 16.256], [4.424, 2.85, 16.383], [10.077, 10.867, 16.345], [9.232, 4.037, 17.478], [6.364, 12.049, 17.469], [4.538, 5.858, 17.5], [10.169, 13.856, 17.511], [6.591, 5.969, 17.417], [3.724, 13.957, 17.412], [3.223, 1.845, 17.694], [8.864, 9.85, 17.646], [7.148, 4.07, 17.687], [4.281, 12.063, 17.68], [6.97, 16.042, 17.683], [9.834, 8.051, 17.675], [2.583, 6.415, 17.993], [8.196, 14.39, 17.99], [7.611, 1.916, 18.116], [4.749, 9.905, 18.052], [1.245, 2.189, 17.922], [6.892, 10.204, 17.89], [5.077, 3.924, 18.173], [2.2, 11.905, 18.146], [16.95, 22.805, 20.61], [13.711, 15.613, 20.31], [19.396, 20.733, 20.783], [12.79, 9.484, 20.121], [16.31, 13.84, 20.175], [13.263, 18.643, 21.038], [10.292, 11.373, 20.181], [16.169, 19.733, 20.293], [13.066, 12.68, 20.817], [18.628, 17.751, 20.264], [13.701, 22.075, 20.196], [15.606, 10.797, 20.941], [10.703, 14.821, 20.682], [16.942, 7.966, 20.553], [13.799, 21.331, 23.626], [11.172, 14.343, 23.52], [16.096, 19.345, 23.6], [9.129, 7.72, 23.41], [13.473, 12.21, 23.61], [17.729, 16.821, 23.58], [15.331, 9.715, 23.658], [16.322, 23.215, 23.439], [13.685, 16.038, 23.262], [18.576, 21.096, 23.579], [11.634, 9.585, 23.605], [16.019, 14.159, 23.629], [11.876, 18.544, 23.634], [9.451, 11.751, 23.589], [17.018, 22.637, 26.505], [14.59, 15.769, 26.505], [19.041, 20.348, 26.505], [12.162, 8.902, 26.505], [16.613, 13.48, 26.505], [12.566, 18.059, 26.505], [10.138, 11.191, 26.505], [15.298, 19.776, 26.505], [12.87, 12.908, 26.505], [17.321, 17.486, 26.505], [13.274, 22.065, 26.505], [14.893, 10.618, 26.505], [10.846, 15.197, 26.505], [16.917, 8.329, 26.505], [13.78, 21.492, 29.438], [11.352, 14.625, 29.438], [15.804, 19.203, 29.438], [8.924, 7.757, 29.438], [13.376, 12.336, 29.438], [17.827, 16.914, 29.438], [15.399, 10.046, 29.438], [16.512, 23.209, 29.438], [14.084, 16.342, 29.438], [18.535, 20.92, 29.438], [11.656, 9.474, 29.438], [16.107, 14.052, 29.438], [12.06, 18.631, 29.438], [9.632, 11.763, 29.438]]}, "structure_relaxed_by_DFT": {"cell_angstrom": [[8.498, 0.0, 0.0], [2.833, 16.025, 0.0], [0.0, 0.0, 34.938]], "elements": ["Sc", "Sc", "O", "O", "O", "O", "O", "O", "Sc", "Sc", "Sc", "Sc", "O", "O", "O", "O", "O", "O", "Sc", "Sc", "O", "O", "Sc", "Sc", "O", "O", "O", "O", "Sc", "Sc", "Sc", "Sc", "O", "O", "O", "O", "Sc", "Sc", "O", "O", "Sc", "Sc", "O", "O", "O", "O", "O", "O", "Sc", "Sc", "Sc", "Sc", "O", "O", "O", "O", "O", "O", "Sc", "Sc", "O", "O", "Sc", "Sc", "O", "O", "O", "O", "Sc", "Sc", "Sc", "Sc", "O", "O", "O", "O", "Sc", "Sc", "O", "O", "Sc", "Sc", "O", "O", "O", "O", "O", "O", "Sc", "Sc", "Sc", "Sc", "O", "O", "O", "O", "O", "O", "Sc", "Sc", "O", "O", "Sc", "Sc", "O", "O", "O", "O", "Sc", "Sc", "Sc", "Sc", "O", "O", "O", "O", "Sc", "Sc", "O", "O", "Sc", "Sc", "O", "O", "O", "O", "O", "O", "Sc", "Sc", "Sc", "Sc", "O", "O", "O", "O", "O", "O", "Sc", "Sc", "O", "O", "Sc", "Sc", "O", "O", "O", "O", "Sc", "Sc", "Sc", "Sc", "O", "O", "O", "O", "Sc", "Sc", "O", "O", "Sn", "Sn", "Sn", "Sn", "Sn", "Sn", "Sn", "Sn", "Sn", "Sn", "Sn", "Sn", "Sn", "Sn", "Sn", "Sn", "Sn", "Sn", "Sn", "Sn", "Sn", "Sn", "Sn", "Sn", "Sn", "Sn", "Sn", "Sn", "Sn", "Sn", "Sn", "Sn", "Sn", "Sn", "Sn", "Sn", "Sn", "Sn", "Sn", "Sn", "Sn", "Sn", "Sn", "Sn", "Sn", "Sn", "Sn", "Sn", "Sn", "Sn", "Sn", "Sn", "Sn", "Sn", "Sn", "Sn"], "positions_angstrom": [[1.056, 5.086, 5.617], [6.721, 13.098, 5.617], [5.356, 1.201, 5.5], [2.523, 9.213, 5.5], [4.778, 6.732, 5.508], [10.444, 14.744, 5.508], [8.932, 7.026, 5.58], [6.099, 15.039, 5.58], [4.031, 2.662, 5.794], [9.697, 10.674, 5.794], [6.845, 6.725, 5.796], [4.013, 14.737, 5.796], [0.856, 0.672, 5.874], [6.522, 8.684, 5.874], [7.66, 4.728, 5.83], [4.827, 12.741, 5.83], [2.112, 3.327, 5.669], [7.778, 11.339, 5.669], [7.277, 0.722, 5.96], [4.444, 8.734, 5.96], [4.845, 3.979, 7.0], [10.511, 11.991, 7.0], [1.596, 7.855, 7.01], [7.261, 15.867, 7.01], [2.138, 5.746, 7.156], [7.804, 13.758, 7.156], [7.808, 2.316, 7.304], [4.976, 10.328, 7.304], [4.238, 5.977, 7.326], [9.903, 13.99, 7.326], [1.361, 2.012, 7.245], [7.027, 10.024, 7.245], [3.474, 1.665, 7.42], [9.14, 9.677, 7.42], [6.303, 6.198, 7.683], [3.47, 14.211, 7.683], [6.873, 4.112, 7.621], [4.04, 12.124, 7.621], [3.655, 7.965, 7.674], [9.321, 15.977, 7.674], [4.021, 3.147, 8.888], [9.687, 11.16, 8.888], [0.818, 0.73, 8.933], [6.483, 8.743, 8.933], [9.319, 7.304, 8.915], [6.487, 15.316, 8.915], [1.894, 3.238, 8.996], [7.559, 11.25, 8.996], [1.614, 5.288, 9.134], [7.28, 13.3, 9.134], [7.296, 1.279, 9.107], [4.464, 9.291, 9.107], [8.089, 4.862, 9.195], [5.256, 12.874, 9.195], [3.776, 5.174, 9.267], [9.442, 13.186, 9.267], [6.062, 3.002, 9.269], [3.229, 11.015, 9.269], [7.292, 6.878, 9.362], [4.459, 14.89, 9.362], [6.336, 0.096, 10.507], [3.503, 8.108, 10.507], [1.61, 1.864, 10.559], [7.275, 9.876, 10.559], [3.761, 2.042, 10.587], [9.427, 10.054, 10.587], [6.078, 5.863, 10.77], [3.245, 13.876, 10.77], [7.081, 16.023, 10.808], [9.914, 8.01, 10.808], [7.076, 4.009, 10.836], [4.243, 12.021, 10.836], [8.086, 2.149, 10.91], [5.254, 10.161, 10.91], [1.897, 5.97, 11.083], [7.562, 13.982, 11.083], [4.046, 6.153, 11.085], [9.712, 14.165, 11.085], [7.829, 7.912, 11.157], [4.996, 15.924, 11.157], [6.879, 1.146, 12.321], [4.045, 9.157, 12.316], [8.091, 4.99, 12.412], [5.255, 13.005, 12.411], [1.893, 2.809, 12.415], [7.557, 10.825, 12.41], [6.075, 3.137, 12.484], [3.239, 11.149, 12.48], [6.879, 6.716, 12.566], [4.044, 14.733, 12.568], [4.041, 2.716, 12.578], [9.706, 10.73, 12.573], [3.762, 4.771, 12.666], [9.425, 12.785, 12.668], [4.847, 0.717, 12.724], [2.015, 8.727, 12.721], [4.843, 7.283, 12.739], [10.505, 15.297, 12.738], [1.617, 4.865, 12.842], [7.28, 12.879, 12.839], [4.864, 16.016, 13.984], [7.702, 7.999, 13.982], [7.292, 3.851, 14.058], [4.452, 11.868, 14.052], [7.828, 1.768, 14.059], [4.994, 9.784, 14.048], [2.169, 6.327, 14.267], [7.823, 14.343, 14.264], [1.418, 2.001, 14.293], [7.081, 10.014, 14.282], [4.243, 6.002, 14.301], [9.9, 14.021, 14.3], [6.323, 5.659, 14.355], [3.484, 13.675, 14.356], [3.51, 2.24, 14.563], [9.17, 10.246, 14.549], [4.043, 0.146, 14.529], [9.712, 8.149, 14.524], [0.829, 4.011, 14.647], [6.489, 12.019, 14.641], [6.857, 7.12, 15.782], [4.008, 15.128, 15.793], [3.666, 4.744, 15.954], [9.309, 12.755, 15.941], [6.507, 3.252, 15.9], [3.652, 11.266, 15.883], [4.728, 7.238, 15.925], [10.378, 15.25, 15.93], [7.283, 1.262, 16.065], [4.445, 9.274, 16.041], [1.641, 5.275, 16.137], [7.286, 13.294, 16.126], [5.237, 0.854, 16.157], [2.405, 8.87, 16.146], [0.912, 1.172, 16.174], [6.571, 9.189, 16.165], [8.919, 7.007, 16.23], [6.068, 15.024, 16.224], [4.436, 2.848, 16.362], [10.083, 10.857, 16.336], [9.226, 4.009, 17.426], [6.357, 12.033, 17.42], [4.528, 5.841, 17.504], [10.147, 13.842, 17.503], [6.585, 5.93, 17.365], [3.709, 13.933, 17.371], [3.223, 1.84, 17.619], [8.86, 9.842, 17.599], [7.152, 4.043, 17.675], [4.278, 12.05, 17.669], [6.979, 16.032, 17.662], [9.835, 8.03, 17.661], [2.544, 6.368, 17.926], [8.165, 14.367, 17.91], [7.606, 1.901, 18.062], [4.747, 9.917, 18.03], [1.252, 2.158, 17.899], [6.891, 10.193, 17.882], [5.072, 3.902, 18.134], [2.187, 11.894, 18.109], [16.736, 22.794, 20.505], [13.579, 15.702, 20.184], [19.193, 20.84, 20.726], [12.818, 9.58, 20.158], [16.167, 13.903, 20.233], [13.114, 18.819, 20.861], [10.313, 11.386, 20.178], [16.215, 19.601, 20.274], [13.115, 12.719, 20.758], [18.659, 17.687, 20.238], [13.622, 22.025, 20.234], [15.693, 10.824, 20.86], [10.624, 14.672, 20.624], [16.838, 7.856, 20.405], [13.854, 21.324, 23.563], [11.179, 14.271, 23.459], [16.085, 19.265, 23.525], [9.128, 7.677, 23.246], [13.461, 12.18, 23.555], [17.887, 16.805, 23.533], [15.389, 9.789, 23.575], [16.303, 23.236, 23.369], [13.62, 16.095, 23.107], [18.504, 21.069, 23.525], [11.564, 9.607, 23.505], [15.973, 14.284, 23.541], [12.004, 18.681, 23.555], [9.306, 11.738, 23.539], [17.036, 22.645, 26.422], [14.608, 15.777, 26.422], [19.06, 20.356, 26.422], [12.18, 8.909, 26.422], [16.632, 13.488, 26.422], [12.585, 18.066, 26.422], [10.157, 11.199, 26.422], [15.316, 19.783, 26.422], [12.888, 12.916, 26.422], [17.34, 17.494, 26.422], [13.293, 22.072, 26.422], [14.912, 10.626, 26.422], [10.865, 15.205, 26.422], [16.935, 8.337, 26.422], [13.799, 21.5, 29.356], [11.371, 14.632, 29.356], [15.822, 19.211, 29.356], [8.943, 7.765, 29.356], [13.394, 12.343, 29.356], [17.846, 16.922, 29.356], [15.418, 10.054, 29.356], [16.53, 23.217, 29.356], [14.102, 16.349, 29.356], [18.554, 20.928, 29.356], [11.674, 9.482, 29.356], [16.126, 14.06, 29.356], [12.079, 18.638, 29.356], [9.651, 11.771, 29.356]]}, "notes_on_the_results": {"warnings": ["The first layer's atoms have moved sideways against one another by 0.7 Å in rms, so that layer has turned or rearranged under the rest of the film, and the results are for that structure. In PET-MAD this placing takes 0.41 J/m² to part, against a median of 0.39 for all 16."]}, "run_times": ["search of a film's placings with PET-MAD (216 atoms): 186 s on 16 vCPUs (AMD EPYC).", "r²SCAN+rVV10 relaxation of a slab (216 atoms): 736 s on 60 vCPUs (AMD EPYC).", "r²SCAN+rVV10 relaxation of a slab, 5 runs (56 to 160 atoms): 49 to 1,149 s each on 16 vCPUs (AMD EPYC, Intel Xeon).", "r²SCAN+rVV10 levels of a slab (216 atoms): 175 s on 60 vCPUs (AMD EPYC)."]}